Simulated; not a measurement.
{"material": "amorphous Hf₅₉Al₂₉Zr₁₂ oxide", "nominal_atomic_percent": {"Al": 10.16, "Hf": 20.67, "O": 64.97, "Zr": 4.2}, "how_its_cells_were_made": "The learned potential PET-MAD-S 1.6 cooled 6 melts of about 98 atoms (starting temperature 4100 to 4500 K) at 91 to 270 K/ps, with its pressure corrected to DFT's, to 45% of their starting temperature, and then to 300 K in a few ps. VASP, in r²SCAN+rVV10 without spin, then relaxed each glass's atoms and volume at 0 K. Springs kept the hot anions from pairing. So fast a quench leaves more disorder than a real glass has, and the composition may really crystallise or unmix.", "cell": "Number 4 of 6. One cell's values scatter about the glass's.", "atoms_in_the_cell": {"Al": 10, "Hf": 20, "O": 63, "Zr": 4}, "structure": {"method": "A learned potential's quench, last relaxed in r²SCAN+rVV10 by our DFT code.", "cubic_cell_side_angstrom": 10.673, "positions_angstrom": {"Al": [[8.75, 5.08, 9.73], [9.77, 8.2, 10.32], [7.07, 8.03, 3.98], [2.66, 5.35, 1.82], [5.77, 7.64, 1.57], [5.0, 1.11, 1.82], [5.34, 3.52, 5.26], [5.43, 5.7, 3.61], [8.15, 9.65, 5.71], [10.09, 6.2, 1.48]], "Hf": [[2.26, 2.57, 3.41], [6.87, 4.05, 1.63], [3.66, 2.69, 10.63], [4.45, 6.31, 9.61], [1.99, 10.51, 5.77], [4.81, 9.71, 10.24], [7.97, 0.07, 9.2], [8.03, 1.96, 6.27], [10.33, 5.06, 7.29], [10.55, 8.48, 3.45], [3.15, 5.16, 6.24], [7.17, 5.84, 6.27], [5.11, 0.3, 4.64], [7.15, 7.74, 8.58], [3.13, 2.27, 7.48], [0.09, 0.43, 0.8], [9.96, 1.63, 3.59], [3.25, 7.8, 4.04], [1.93, 7.98, 0.61], [6.07, 3.48, 8.57]], "O": [[8.78, 8.54, 4.47], [10.03, 10.3, 2.64], [5.95, 3.93, 3.54], [8.25, 10.67, 7.16], [4.64, 1.97, 8.86], [8.81, 4.74, 1.9], [1.59, 4.06, 7.04], [5.96, 6.02, 8.16], [9.67, 2.92, 6.97], [3.96, 0.72, 0.43], [7.28, 8.42, 2.22], [5.26, 7.57, 3.51], [10.22, 6.48, 3.28], [4.6, 4.33, 9.91], [9.92, 1.1, 9.64], [4.56, 8.94, 1.34], [9.07, 9.87, 0.26], [7.31, 4.2, 10.2], [0.99, 8.98, 4.96], [6.51, 9.55, 4.94], [3.59, 9.65, 4.67], [0.45, 6.77, 7.07], [9.08, 6.52, 10.66], [1.32, 1.31, 7.16], [8.84, 0.52, 4.9], [3.48, 6.46, 0.71], [7.34, 7.85, 6.6], [6.08, 1.87, 5.45], [6.94, 3.83, 6.67], [3.14, 6.05, 8.13], [1.91, 8.11, 2.66], [7.36, 1.93, 8.44], [1.18, 1.18, 4.44], [10.48, 8.02, 1.31], [9.11, 5.38, 5.75], [6.64, 0.06, 0.22], [4.47, 3.76, 7.12], [2.22, 9.58, 7.48], [5.95, 5.81, 1.77], [5.17, 5.43, 5.44], [0.41, 3.64, 3.78], [1.11, 5.82, 1.16], [8.81, 8.71, 8.9], [2.1, 2.54, 9.37], [6.23, 9.56, 8.68], [5.97, 7.6, 10.37], [8.72, 1.61, 1.91], [0.73, 7.82, 9.62], [7.24, 6.24, 4.23], [6.19, 0.4, 2.86], [3.4, 3.45, 4.93], [2.83, 7.08, 5.82], [8.48, 5.85, 8.14], [1.57, 9.96, 0.44], [3.89, 1.34, 3.2], [3.76, 0.93, 6.18], [3.43, 8.27, 9.57], [5.53, 2.63, 1.09], [0.86, 1.8, 1.96], [8.58, 2.95, 4.42], [3.46, 5.76, 3.36], [2.89, 3.6, 1.65], [10.23, 4.24, 9.22]], "Zr": [[0.22, 2.35, 8.49], [9.41, 4.73, 3.9], [7.85, 10.43, 1.88], [1.92, 7.75, 7.92]]}}, "density": {"method": "The volume that VASP's r²SCAN+rVV10 gave after the learned potential's quench.", "known_error": "It was 4% from the measured density (root mean square) in 45 oxide glasses and dense films.", "g_per_cm3": 7.12}, "thermal_conductivity": {"method": "Calculated by the harmonic theory of Allen and Feldman, in r²SCAN+rVV10 without spin, by our plane-wave PAW DFT code. That relaxed the cell's atoms again at its volume, to 0.003 eV/Å, and found its force constants by perturbation theory, at 500 eV and Γ. They were interpolated to 4×4×4 wavevectors, with the long-ranged forces of the Born charges. A mode's diffusivity sums its couplings to the others by the heat flux, and we gave that sum's delta function a Gaussian's standard deviation of 1.3 meV, which is four spacings of the lower half of the modes. The modes have Bose–Einstein statistics, and the structure is frozen at every temperature. Anharmonicity, the long free paths of sound waves, any electrons' heat and a film's interfaces are left out.", "known_error": "It usually reads low, and it failed its check on films. For about 55 bulk oxide glasses at room temperature, it gave a median 0.8 of the measured value, and 0.65 to 1.1 for eight in ten. About a quarter of those were measured as diffusivities, which we multiplied by our own heat capacities. For 19 oxide and nitride films the median was 0.8 too, but that range was 0.5 to 1.6, and it predicted the changes between one laboratory's films no better than assuming none. In–Zn and In–Ga–Zn oxides read 0.45 to 0.75, and no oxide of Hf or Zr could be checked. Other temperatures are nearly unchecked, and the cold values can be much lower still, as Si₃N₄'s was at 100 K.", "at_300_k_w_per_m_k": 0.84, "along_x_y_and_z_at_300_k_w_per_m_k": [0.819, 0.861, 0.839], "by_temperature_w_per_m_k": {"100 K": 0.398, "150 K": 0.556, "200 K": 0.679, "250 K": 0.772, "300 K": 0.84, "400 K": 0.927, "500 K": 0.977, "600 K": 1.01}}, "dielectric_response": {"method": "Perturbation theory in r²SCAN+rVV10 by our DFT code, on a shifted 2×2×2 mesh, with the ions' part from the harmonic modes at Γ. One soft mode can dominate that part in a cell.", "known_error": "These weren't themselves checked against measurements. In 356 oxide cells both constants were a median 2% above those of a method in VASP, whose static constant erred by about 25% against measured oxides. That one was 1.6 to 1.8 times too high for five of nine films with much La or Zr, and only 0.4 to 0.6 of the four highest measured constants, those of Nb₂O₅, SrTa₂O₆, LaLuO₃ and a bismuth borate.", "electronic_dielectric_constant": 3.86, "static_dielectric_constant": 16.8, "mean_born_charges_e": {"Al": 2.99, "Hf": 4.88, "O": -2.34, "Zr": 5.03}}, "notes_on_the_results": {"remarks": ["1 of the 6 melts showed Bragg peaks at first, and ended amorphous only when cooled again, faster."]}, "run_times": ["r²SCAN+rVV10 relaxation, perturbation theory with a field and Allen–Feldman sums in our DFT code (97 atoms): 775 s on 16 vCPUs (AMD EPYC)."]}